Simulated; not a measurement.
{"formula": "CaZrO3", "space_group": "R-3c", "property": "electric field gradients and quadrupole couplings", "method": {"name": "r²SCAN", "program": "dft", "known_error": "In our tests on 74 crystals, 83 quadrupole couplings of various elements lay typically 10% from the measured ones, and within 25% four times in five, though small ones can be far off."}, "notes": ["The gradients are for atoms at rest. Vzz is the tensor's principal value of largest size. A coupling is the size of eQVzz/h, for the isotope's tabulated quadrupole moment Q (Stone, IAEA, INDC(NDS)-0833, 2021).", "The remaining notes are on the crystal's structure and ground state.", "The gap in r²SCAN is typically 20 to 30% too narrow, by our tests."], "structure": {"cell": {"a": 5.706, "c": 13.996}, "sites": [["Ca", "6a", 0, 0, 0.25], ["Zr", "6b", 0, 0, 0], ["O", "18e", 0.4031, 0, 0.25]], "relaxed_in": "r²SCAN", "starting_structure": "a calculated one from the Open Quantum Materials Database"}, "values": {"sites": {"Ca": {"Vzz_1e21_V_per_m2": 5.05, "asymmetry": 0.0, "isotope": "43Ca", "quadrupole_coupling_size_MHz": 4.98, "highest_NQR_line_MHz": 1.07}, "Zr": {"Vzz_1e21_V_per_m2": 3.16, "asymmetry": 0.0, "isotope": "91Zr", "quadrupole_coupling_size_MHz": 13.4, "highest_NQR_line_MHz": 4.03}, "O": {"Vzz_1e21_V_per_m2": 1.77, "asymmetry": 0.27, "Vzz_axis": "at 81° to its shortest bond (to Zr)", "isotope": "17O", "quadrupole_coupling_size_MHz": 1.1, "highest_NQR_line_MHz": 0.324}}}, "ground_state": {"method": "r²SCAN", "program": "dft", "energy_above_hull_meV_per_atom": 35, "magnetic_order": "none"}, "notes_on_the_results": {"notes": ["By Löwdin's projections, O's p orbital along the axis of Vzz holds 1.68 electrons, and the two across it 1.68 each on average. These counts move charge from anions to cations, so they compare only between sites with like neighbours, and to about 0.03 electron. In our tests an imbalance of under 0.2 electron followed the gradient poorly.", "The remaining notes are on the crystal's structure and ground state.", "The crystal lies 35 meV per atom above another structure of this formula, a measured one (COD 1532747) in space group Pnma."]}, "run_times": {"this_property": ["r²SCAN single point with electric field gradients (10 atoms, 7×7×7 k-mesh): 8 s on 4 vCPUs (AMD EPYC).", "r²SCAN single point (10 atoms, 7×7×7 k-mesh): 9 s on 4 vCPUs (AMD EPYC).", "Together these used 68 vCPU-seconds."]}}